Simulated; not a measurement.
{"formula": "Ag4(SO4)Te", "space_group": "P2_13", "property": "vacancy", "of": {"defect": "Te vacancy", "charge": 0}, "method": {"name": "r²SCAN supercell, relaxed in a fixed cell", "program": "dft", "known_error": "In 25 pure metals the vacancy's energy was 0.3 eV from the measured one on average and up to 1.1 eV off, and five vacancies other than O's in compounds with a gap were 0.2 to 1.1 eV too low; no alloy or metallic compound was checked, and of magnetic compounds only two oxides, whose O vacancies were 0.3 and 0.9 eV too high."}, "notes": ["It is in a supercell of 80 atoms that repeats every 12.4 Å.", "In the compound the chemical potential of Te is at most its element's, and wherever it is lower, the vacancy costs less by as much.", "Only the neutral defect was calculated, though in a crystal with a gap a charged one may cost less.", "The values leave out spin–orbit coupling.", "The remaining notes are on the crystal's structure and ground state.", "r²SCAN puts Cu's and Ag's filled d levels too high, so such a compound's gap is typically 0.8 to 1.5 eV too narrow, and can close."], "caution": "The crystal's structure or ground state is in some doubt; see the notes after the results.", "values": {"formation_energy_with_its_atom_put_in_its_element_eV": 2.05, "the_same_with_no_atom_moved_eV": 3.19, "element_as": "trigonal Te (space group P3_121)", "change_of_net_moment_muB": 0.0}, "structure": {"cell": {"a": 8.741}, "sites": [["Ag", "4a", -0.0093, -0.0093, -0.0093], ["Ag", "12b", 0.0256, 0.0976, 0.2919], ["Te", "4a", 0.6791, 0.6791, 0.6791], ["S", "4a", 0.3737, 0.3737, 0.3737], ["O", "4a", 0.2769, 0.2769, 0.2769], ["O", "12b", 0.0395, 0.5127, 0.7799]], "relaxed_in": "r²SCAN", "starting_structure": "a calculated one from the Materials Project"}, "ground_state": {"method": "r²SCAN", "program": "dft", "energy_above_hull_meV_per_atom": 0, "magnetic_order": "none"}, "notes_on_the_results": {"notes": ["Relaxing moves the nearest atoms: 6 Ag by 0.10 to 1.13 Å inwards. The distances that shorten by 0.4 Å or more, to under 3.6 Å, are 3 Ag–Ag from 4.45 to 2.85 Å, 3 Ag–Ag from 4.76 to 2.92 Å, 3 Ag–Te from 3.64 to 3.20 Å, 3 Ag–O from 2.93 to 2.40 Å, 3 Ag–Ag from 3.93 to 3.37 Å, 3 Ag–O from 3.90 to 2.91 Å and 6 more, which may include new bonds.", "The crystal's gap in r²SCAN is 1.26 eV, and the vacancy leaves no level deep in it, and no free electrons or holes. Its filled levels lie in the valence band or near it, so any electrons that it frees lie that low, which doesn't rule out a deep donor.", "A learned potential (PET-OMat) gave DFT its first guess. It also pushed the atoms around this vacancy to look for other minima, and found four low ones. None of those led DFT to a clearly lower form. From the undistorted crystal, DFT reached the same energy. Also relaxed: the same site from a pushed guess, 0.08 eV higher (its largest move is Ag's 2.41 Å and its shortest new contact is Ag–Ag at 2.84 Å).", "The remaining notes are on the crystal's structure and ground state.", "The crystal's relaxation moved far from the starting structure."]}, "run_times": {"this_property": ["The learned potential PET-OMat, relaxations of a supercell with a vacancy (79 atoms, 1 defect position): 2.1 min on 16 vCPUs (AMD EPYC).", "r²SCAN relaxation in a fixed cell, 7 runs (2×2×2 k-mesh): from 40 s (79 atoms, 7 steps) to 90 s (79 atoms, 9 steps) on 16 vCPUs (AMD EPYC), summing to 7.4 min.", "r²SCAN single point, 15 runs (79 atoms): from 19 s (2×2×2 k-mesh) to 81 s (2×2×2 k-mesh, spin-polarised) on 16 vCPUs (AMD EPYC), summing to 13 min.", "r²SCAN single point, 2 runs (40 atoms): 22 s (16 k-points) and 32 s (32 k-points) on 4 vCPUs (Intel Xeon 6975P-C).", "Together these used 6.0 vCPU-hours.", "Its runs, timed or not, include those on the perfect crystal, but not any shared ones behind its element's energy."]}}